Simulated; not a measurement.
{"material": "amorphous Nb₂O₅", "defect": "Co in place of Nb", "method": "These results are calculated by density functional theory, in the hybrid HSE06 unless a key names another functional. The film is modelled by 6 periodic cells, with no surface, which were chosen from 8 for a low energy and a wide gap. First the learned potential PET-MAD-S 1.6 quenched them from the melt at about 60 K/ps, with springs to keep hot anions from pairing. r²SCAN then aged each by keeping whichever of over 100 local disturbances lowered it, and r²SCAN+rVV10 relaxed it to zero stress. Plain r²SCAN then relaxed its atoms once more. Each site is a random Nb atom of a cell. The film only relaxes about the defect, and isn't melted or annealed with it, so an impurity that was there during growth may be bonded otherwise. Our plane-wave PAW DFT code relaxed each charge at fixed volume and spin, first in r²SCAN (500 eV) from distorted starts and from the neighbouring charges' structures, and then in HSE06 (450 eV) from the best of those, at Γ. Spin–orbit coupling and zero-point motion are left out. Charged cells have Kumagai and Oba's correction, and vertical levels that of Gake et al., both in our own code, with the film's dielectric constants from perturbation theory in r²SCAN, at Γ in one to three of its cells.", "known_error": "In our tests, mostly on vacancies, H and main-group guests in oxides and nitrides, a site's thermodynamic level in HSE06 moved by 0.05 eV in VASP at the same structures (root mean square), by 0.2 in a cell four times as large, and by 0.2 with 60% more starts, which moved a mean of six sites by 0.1. Most hardly moved, and a few by 1 eV or more. Those starts moved HSE06's vertical levels by 0.4 eV, and formation energies in both HSE06 and r²SCAN by 0.2, apart from two sites in Si₃N₄. Where we compared them, HSE06's gaps of such cells lay from about 1.5 eV under measured ones (SiO₂ and AlN) to about 1 over (Nb₂O₅), so whether a level near an edge is in a real film's gap isn't settled.", "check_against_measurements": "In HSE06, eleven vertical levels in amorphous oxides were 0.9 eV from measured absorption, photoemission and detrapping energies (root mean square), which misses our bar of 0.6, though an absorption also has the attraction that these leave out. The error in a change was 1.2 eV, against 2.1 for predicting none. HSE06's thermodynamic levels in two silicate glasses failed against redox potentials in melts: under 80% of pairs were in order, and changes were worse than predicting none. A melt compensates each charge and these cells don't, and the errors follow the defect's charge, by about 1 eV for each unit.", "warnings": ["Some of these results are doubtful; see the notes after them."], "definitions": "A level is the Fermi level at which two relaxed charges are equal in energy, whatever barrier lies between them. A vertical level keeps the atoms of its first charge, and has no attraction between electron and hole. Each method's edges are its own highest filled and lowest empty levels of the same cell with nothing added. They can be tail states, and they and the film's own traps can lie on the miscoordinated atoms that a fast quench leaves. U is the level at which a charge gains an electron less that at which it loses one. It is given only at sites where every carrier is on or beside the defect, and the spin on the Co changes in both steps with no bond between anions made or broken, so its mean needn't be the difference of the mean levels. A carrier counts as spread if under about half of it lies in a sphere of 15 atoms' volume. So small a cell can't hold a shallow, hydrogen-like state. A state with no unpaired electron is spin-restricted. Each method has its own state of each charge, which is the lowest that it found, except that one with a spread carrier has to be 0.7 eV lower to count, and one with a carrier trapped elsewhere 0.5 eV. Charges that weren't tried can be lower, as the film itself can trap further carriers. A bond is any contact within 0.45 Å of the covalent radii's sum that no third atom bridges at over 80°. Formation energies have the Fermi level at the method's own valence edge, and exchange atoms with fcc Co and bcc Nb. They leave out what the glass itself gained, where undoing the defect shows a gain. If the Co held all the change, its formal valence would be the charge plus 5. An atom's spin or share is that in its Voronoi cell.", "charges_tried": ["0", "−1", "−2", "−3", "−4"], "site": "4 of 6", "place_angstrom": [5.37, 7.51, 9.48], "bonds_of_the_Nb_that_was_there_in_r2scan": "O at 1.85, O at 1.88, O at 1.90, O at 2.07, O at 2.09, O at 2.13 Å", "the_host_cells_atoms_by_number_of_bonds_in_r2scan": {"Nb": {"5": 10, "6": 20}, "O": {"2": 56, "3": 18, "4": 1}}, "structure_before_relaxing_made_from_the_r2scan_host": {"lattice_angstrom": [[11.146, -0.055, -0.08], [-0.055, 11.798, -0.099], [-0.082, -0.099, 11.873]], "positions_angstrom": {"Nb1": [10.47, 2.58, 9.52], "Nb2": [3.68, 3.13, -0.03], "Nb3": [6.65, 0.6, 6.44], "Nb4": [0.26, 9.41, 7.47], "Nb5": [9.34, 5.57, 2.59], "Nb6": [10.39, 7.79, 9.98], "Nb7": [9.34, 8.76, 0.7], "Nb8": [3.93, 10.33, 2.14], "Nb9": [6.55, 10.57, 11.23], "Nb10": [3.1, 10.38, 9.17], "Nb11": [10.72, 11.57, 2.55], "Nb12": [5.12, 1.11, 9.78], "Nb13": [1.64, 2.27, 4.47], "Nb14": [2.14, 8.48, 4.59], "Nb15": [8.11, 5.39, 8.42], "Nb16": [1.86, 1.75, 8.07], "Nb17": [5.87, 4.78, 1.79], "Nb18": [5.63, 8.73, 5.91], "Nb19": [1.47, 5.82, 3.43], "Nb20": [4.78, 4.15, 8.22], "Nb21": [3.64, 6.84, 0.79], "Nb22": [1.7, 0.52, 11.79], "Nb23": [6.46, 5.13, 5.18], "Nb24": [0.69, 5.01, 11.75], "Nb25": [6.64, 7.96, 3.22], "Nb26": [9.17, 11.28, 8.78], "Nb27": [8.69, 2.43, 3.81], "Nb28": [9.97, 0.53, 5.99], "Nb29": [5.19, 1.92, 3.35], "O30": [2.79, 11.34, 1.15], "O31": [0.78, 3.27, 8.57], "O32": [10.88, 1.05, 7.68], "O33": [3.73, 1.15, 11.25], "O34": [7.71, 8.61, 1.93], "O35": [5.5, 10.5, 0.78], "O36": [5.22, 9.15, 3.36], "O37": [7.05, 2.05, 2.93], "O38": [9.3, 6.78, 8.54], "O39": [10.98, 8.51, 11.62], "O40": [3.54, 8.6, 1.35], "O41": [7.61, 10.67, 9.28], "O42": [3.34, 0.56, 8.66], "O43": [4.88, 2.85, 1.57], "O44": [8.71, 8.02, 10.79], "O45": [10.67, 11.26, 4.52], "O46": [3.74, 8.68, 8.97], "O47": [4.46, 7.05, 11.06], "O48": [5.46, 6.65, 2.04], "O49": [0.68, 8.82, 5.71], "O50": [0.25, 0.19, 0.81], "O51": [9.5, 3.63, 2.65], "O52": [5.95, 8.1, 7.56], "O53": [1.2, 4.05, 4.24], "O54": [2.27, 4.12, 11.06], "O55": [5.87, 1.33, 8.02], "O56": [7.53, 4.72, 1.22], "O57": [9.52, 0.96, 10.0], "O58": [4.6, 4.92, 0.31], "O59": [10.79, 3.33, 11.17], "O60": [5.64, 4.2, 3.63], "O61": [5.65, 6.83, 4.95], "O62": [2.4, 6.55, 4.9], "O63": [10.42, 2.09, 4.99], "O64": [6.57, 4.01, 8.55], "O65": [7.74, 6.12, 3.52], "O66": [3.76, 8.74, 5.72], "O67": [7.66, 5.62, 6.64], "O68": [9.22, 3.83, 8.86], "O69": [1.75, 1.43, 6.16], "O70": [8.4, 0.6, 7.42], "O71": [2.17, 2.29, 0.83], "O72": [9.35, 0.8, 2.59], "O73": [4.86, 10.95, 9.82], "O74": [3.19, 3.01, 7.8], "O75": [5.92, 10.69, 6.22], "O76": [4.64, 3.03, 10.05], "O77": [1.69, 10.52, 7.75], "O78": [6.51, 0.75, 10.94], "O79": [1.98, 6.66, 0.03], "O80": [2.07, 10.57, 10.63], "O81": [9.48, 6.91, 1.29], "O82": [2.92, 5.59, 2.27], "O83": [1.12, 1.07, 3.18], "O84": [2.67, 10.02, 3.59], "O85": [4.35, 5.82, 8.65], "O86": [4.84, 0.18, 3.02], "O87": [6.87, 6.36, 9.53], "O88": [1.31, 7.75, 3.05], "O89": [8.31, 10.37, 0.1], "O90": [0.3, 5.17, 1.65], "O91": [8.21, 0.77, 5.09], "O92": [1.15, 1.26, 10.05], "O93": [5.22, 4.37, 6.32], "O94": [7.29, 8.69, 4.86], "O95": [10.28, 9.82, 2.03], "O96": [6.2, 8.87, 10.42], "O97": [3.42, 2.43, 4.03], "O98": [10.58, 6.01, 3.82], "O99": [10.81, 5.98, 10.52], "O100": [10.35, 9.77, 9.21], "O101": [9.87, 10.46, 6.92], "O102": [5.71, 1.64, 5.25], "O103": [7.9, 3.68, 4.92], "O104": [0.57, 7.92, 8.5], "Co105": [5.37, 7.51, 9.48]}}, "gap_in_hse06_ev": 4.3, "gap_in_r2scan_ev": 3.21, "levels": [{"charges": "0/−1", "above_valence_edge_in_hse06_ev": 2.02, "below_conduction_edge_in_hse06_ev": 2.28, "above_valence_edge_in_r2scan_ev": 1.01}, {"charges": "−1/−2", "above_valence_edge_in_hse06_ev": 1.65, "below_conduction_edge_in_hse06_ev": 2.65, "above_valence_edge_in_r2scan_ev": 1.13}, {"charges": "−2/−3", "above_valence_edge_in_hse06_ev": 2.48, "below_conduction_edge_in_hse06_ev": 1.82, "above_valence_edge_in_r2scan_ev": 2.47}, {"charges": "−3/−4", "above_valence_edge_in_hse06_ev": 4.05, "below_conduction_edge_in_hse06_ev": 0.25, "above_valence_edge_in_r2scan_ev": 3.18, "notes_on_hse06": ["Here a carrier lies mainly on the film's atoms beyond the defect's first neighbours at charge −4, in a trap that the film has anyway or that the defect made."]}, {"charges": "0/−2", "above_valence_edge_in_hse06_ev": 1.83, "below_conduction_edge_in_hse06_ev": 2.47, "above_valence_edge_in_r2scan_ev": 1.07}], "vertical_levels": [{"from_charge": "−1", "to_charge": "0", "above_valence_edge_in_hse06_ev": 1.28, "below_conduction_edge_in_hse06_ev": 3.02}, {"from_charge": "−2", "to_charge": "−1", "above_valence_edge_in_hse06_ev": 0.65, "below_conduction_edge_in_hse06_ev": 3.65}, {"from_charge": "−3", "to_charge": "−2", "above_valence_edge_in_hse06_ev": 1.58, "below_conduction_edge_in_hse06_ev": 2.72}], "states_in_hse06": [{"charge": "0", "unpaired_electrons": 0, "carriers": "on or beside the defect", "lowest_of_the_charges_tried_at_fermi_levels": "below 1.83 eV", "formation_energy_in_r2scan_ev": 8.58, "bonds_of_the_added_Co": "O at 1.81, O at 1.84, O at 1.87, O at 1.89, O at 1.95, O at 1.96 Å", "new_bonds_between_anions": ["O64–O87 at 1.45 Å"], "other_minima": [{"uncorrected_energy_over_this_in_hse06_ev": 0.43, "unpaired_electrons": 0}, {"uncorrected_energy_over_this_in_hse06_ev": 0.89, "unpaired_electrons": 2}, {"uncorrected_energy_over_this_in_hse06_ev": 1.03, "unpaired_electrons": 2}, {"uncorrected_energy_over_this_in_hse06_ev": 1.03, "unpaired_electrons": 4}, {"uncorrected_energy_over_this_in_hse06_ev": 1.18, "unpaired_electrons": 4}, {"uncorrected_energy_over_this_in_hse06_ev": 1.33, "unpaired_electrons": 4}], "unpaired_electrons_tried_in_either_method": [0, 2, 4], "starts": {"HSE06": 10, "r²SCAN": 19}, "largest_force_ev_per_angstrom": 0.019, "relaxed_positions_of_atoms_that_moved_over_0.15_angstrom": {"Nb1": [10.39, 2.71, 9.69], "Nb8": [3.96, 10.27, 1.99], "Nb9": [6.42, 10.34, 10.99], "Nb16": [1.71, 1.78, 8.1], "Nb18": [5.58, 8.7, 6.07], "Nb20": [4.48, 4.31, 8.36], "Nb21": [3.8, 6.83, 0.66], "Nb24": [0.77, 5.17, 11.78], "O31": [0.53, 3.27, 8.53], "O32": [11.08, 0.8, 7.54], "O34": [7.77, 8.6, 2.15], "O35": [5.32, 10.44, 0.55], "O38": [9.21, 6.95, 8.58], "O42": [3.2, 0.68, 8.61], "O46": [3.66, 8.68, 9.17], "O51": [9.48, 3.68, 2.8], "O52": [5.79, 8.01, 7.68], "O59": [10.77, 3.46, 11.26], "O64": [6.38, 4.88, 9.26], "O68": [9.07, 3.92, 8.98], "O69": [1.86, 1.7, 6.17], "O73": [4.87, 10.99, 9.53], "O74": [2.97, 3.31, 7.97], "O75": [5.94, 10.67, 6.39], "O77": [1.75, 10.35, 7.69], "O80": [2.07, 10.7, 10.56], "O85": [4.07, 5.99, 8.65], "O87": [6.62, 6.29, 9.52], "O89": [8.1, 10.19, 0.1], "O92": [1.08, 1.39, 10.1], "O93": [5.36, 4.33, 6.65], "O94": [7.19, 8.66, 4.99], "O96": [6.09, 8.77, 10.24], "O102": [5.66, 1.48, 5.23], "O103": [7.84, 3.61, 5.04], "Co105": [5.1, 7.5, 9.35]}}, {"charge": "−1", "unpaired_electrons": 3, "carriers": "on or beside the defect", "formation_energy_in_r2scan_ev": 9.59, "correction_included_in_hse06_ev": 0.14, "bonds_of_the_added_Co": "O at 1.94, O at 2.01, O at 2.04, O at 2.07, O at 2.15, O at 2.28 Å", "new_bonds_between_anions": ["O64–O87 at 1.46 Å"], "atoms_with_most_spin": [{"atom": "Co105", "spin": 2.74}], "other_minima": [{"uncorrected_energy_over_this_in_hse06_ev": 0.06, "unpaired_electrons": 1}, {"uncorrected_energy_over_this_in_hse06_ev": 0.06, "unpaired_electrons": 5}, {"uncorrected_energy_over_this_in_hse06_ev": 0.49, "unpaired_electrons": 3}, {"uncorrected_energy_over_this_in_hse06_ev": 0.74, "unpaired_electrons": 1}, {"uncorrected_energy_over_this_in_hse06_ev": 1.75, "unpaired_electrons": 5, "carriers": "some trapped elsewhere in the film"}], "unpaired_electrons_tried_in_either_method": [1, 3, 5], "starts": {"HSE06": 6, "r²SCAN": 21}, "largest_force_ev_per_angstrom": 0.035, "relaxed_positions_of_atoms_that_moved_over_0.15_angstrom": {"Nb9": [6.47, 10.36, 11.08], "Nb15": [8.33, 5.42, 8.28], "Nb20": [4.6, 4.14, 8.27], "Nb21": [3.75, 6.84, 0.68], "O46": [3.55, 8.77, 8.89], "O55": [5.94, 1.51, 8.02], "O64": [6.57, 4.59, 9.01], "O67": [7.85, 5.61, 6.54], "O68": [9.28, 3.8, 8.73], "O85": [4.07, 5.74, 8.6], "O87": [6.82, 5.97, 9.4], "O93": [5.44, 4.34, 6.51], "Co105": [5.12, 7.48, 9.27]}}, {"charge": "−2", "unpaired_electrons": 0, "carriers": "on or beside the defect", "lowest_of_the_charges_tried_at_fermi_levels": "above 1.83 eV and below 2.48 eV", "formation_energy_in_r2scan_ev": 10.72, "correction_included_in_hse06_ev": 0.28, "bonds_of_the_added_Co": "O at 1.81, O at 1.85, O at 1.88, O at 1.91, O at 1.92, O at 1.93 Å", "other_minima": [{"uncorrected_energy_over_this_in_hse06_ev": 0.01, "unpaired_electrons": 4}, {"uncorrected_energy_over_this_in_hse06_ev": 0.33, "unpaired_electrons": 2}, {"uncorrected_energy_over_this_in_hse06_ev": 2.3, "unpaired_electrons": 4, "carriers": "some trapped elsewhere in the film"}, {"uncorrected_energy_over_this_in_hse06_ev": 2.31, "unpaired_electrons": 2, "carriers": "some trapped elsewhere in the film"}], "unpaired_electrons_tried_in_either_method": [0, 2, 4], "starts": {"HSE06": 6, "r²SCAN": 16}, "largest_force_ev_per_angstrom": 0.011, "relaxed_positions_of_atoms_that_moved_over_0.15_angstrom": {"Nb1": [10.28, 2.77, 9.76], "Nb8": [4.0, 10.29, 2.01], "Nb9": [6.46, 10.38, 11.02], "Nb15": [7.85, 5.49, 8.6], "Nb18": [5.6, 8.65, 6.04], "Nb20": [4.62, 4.26, 8.28], "Nb21": [3.83, 6.84, 0.68], "Nb23": [6.35, 5.11, 5.3], "Nb24": [0.78, 5.15, 11.81], "O31": [0.36, 3.18, 8.53], "O32": [11.07, 0.65, 7.51], "O34": [7.81, 8.62, 2.11], "O35": [5.39, 10.48, 0.62], "O42": [3.18, 0.59, 8.62], "O46": [3.7, 8.64, 9.18], "O51": [9.48, 3.69, 2.84], "O52": [5.83, 8.02, 7.67], "O59": [10.82, 3.44, 11.35], "O64": [6.38, 3.99, 8.52], "O67": [7.48, 5.62, 6.74], "O68": [8.93, 3.95, 9.3], "O69": [1.83, 1.69, 6.19], "O73": [4.85, 10.97, 9.64], "O74": [2.94, 3.18, 8.07], "O77": [1.75, 10.29, 7.73], "O85": [4.28, 5.95, 8.71], "O87": [6.69, 6.37, 9.61], "O89": [8.18, 10.23, 0.07], "O93": [5.02, 4.42, 6.34], "O96": [6.11, 8.82, 10.29], "O101": [9.76, 10.3, 6.89], "O103": [7.8, 3.62, 5.06], "O104": [0.39, 7.83, 8.36], "Co105": [5.2, 7.49, 9.4]}}, {"charge": "−3", "unpaired_electrons": 3, "carriers": "on or beside the defect", "lowest_of_the_charges_tried_at_fermi_levels": "above 2.48 eV and below 4.05 eV", "formation_energy_in_r2scan_ev": 13.2, "correction_included_in_hse06_ev": 0.56, "bonds_of_the_added_Co": "O at 1.96, O at 2.02, O at 2.05, O at 2.09, O at 2.13, O at 2.13 Å", "atoms_with_most_spin": [{"atom": "Co105", "spin": 2.74}], "other_minima": [{"uncorrected_energy_over_this_in_hse06_ev": 0.74, "unpaired_electrons": 1}], "unpaired_electrons_tried_in_either_method": [1, 3], "starts": {"HSE06": 2, "r²SCAN": 13}, "largest_force_ev_per_angstrom": 0.014, "relaxed_positions_of_atoms_that_moved_over_0.15_angstrom": {"Nb1": [10.42, 2.61, 9.76], "Nb6": [10.22, 7.67, 9.87], "Nb9": [6.51, 10.41, 11.11], "Nb15": [7.92, 5.27, 8.57], "Nb21": [3.77, 6.87, 0.71], "O31": [0.55, 3.22, 8.6], "O32": [10.98, 0.84, 7.56], "O44": [8.65, 7.87, 10.8], "O46": [3.57, 8.73, 8.97], "O59": [10.83, 3.34, 11.36], "O64": [6.5, 3.85, 8.37], "O67": [7.51, 5.62, 6.7], "O68": [9.07, 3.77, 9.23], "O74": [3.01, 3.1, 7.9], "O87": [6.88, 6.13, 9.65], "O100": [10.24, 9.67, 9.15], "O104": [0.48, 7.85, 8.4], "Co105": [5.25, 7.47, 9.33]}}, {"charge": "−4", "unpaired_electrons": 2, "carriers": "some trapped elsewhere in the film", "lowest_of_the_charges_tried_at_fermi_levels": "above 4.05 eV", "formation_energy_in_r2scan_ev": 16.38, "correction_included_in_hse06_ev": 0.77, "bonds_of_the_added_Co": "O at 1.97, O at 2.02, O at 2.05, O at 2.10, O at 2.13, O at 2.14 Å", "atoms_with_most_spin": [{"atom": "Co105", "spin": 2.74}, {"atom": "Nb29", "spin": -0.56, "from_the_added_atom_angstrom": 8.1, "bonds": "O at 1.79, O at 1.98, O at 2.00, O at 2.01, O at 2.10, O at 2.33 Å"}], "other_minima": [{"uncorrected_energy_over_this_in_hse06_ev": 0.0, "unpaired_electrons": 4}], "unpaired_electrons_tried_in_either_method": [0, 2, 4], "starts": {"HSE06": 4, "r²SCAN": 13}, "largest_force_ev_per_angstrom": 0.027, "relaxed_positions_of_atoms_that_moved_over_0.15_angstrom": {"Nb1": [10.46, 2.6, 9.67], "Nb6": [10.24, 7.69, 9.87], "Nb9": [6.54, 10.4, 11.13], "Nb15": [7.96, 5.3, 8.52], "Nb21": [3.77, 6.88, 0.7], "O44": [8.67, 7.87, 10.79], "O46": [3.58, 8.74, 8.92], "O64": [6.54, 3.85, 8.37], "O68": [9.13, 3.77, 9.1], "O87": [6.91, 6.15, 9.61], "Co105": [5.26, 7.48, 9.32]}}], "notes_on_the_results": {"warnings": ["A later check found that this learned potential's quench tends to leave Nb₂O₅ too open. We haven't tested how that affects the defects."]}}